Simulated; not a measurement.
{"capacitor": "A film of wurtzite Al₀.₆₇Sc₀.₃₃N (0001), 8 cation planes thick, at the polar bulk's lattice, between Si-ended NiSi₂(111) electrodes", "model": "It's a periodic stack at 0 K, which starts as one domain with abrupt, coherent interfaces, though the search may move their outermost anions. One slab of the electrode joins the film's top to the next image's bottom, which shorts the capacitor. The cell's area is 82.9 Å², each plane has 9 of the film's cations, and the electrodes are strained onto it. The alloy is one ordered arrangement, with the same composition in every layer, and its rarer cations in zigzag chains of neighbours across the film, so its gap can differ from a random alloy's. Unless a change is named, the film starts stoichiometric, in whole bilayers. Polarisation is counted from the flat, layered form's, so it points to the metal-polar face.", "method": "Plane-wave PAW DFT in VASP 6.6.1 at 520 eV, with 2 irreducible k-points, Gaussian smearing of 0.15 eV and no spin. For each face the learned potential PET-MAD proposed structures, from a basin-hopping search of the registry and the outermost atoms' places, at one orientation of the electrode. Where it found several low ones, they were ranked by three DFT steps each, in a film of 6 cation planes whose middle was held as in the bulk. The whole stack's atoms and its third cell vector were then relaxed in r²SCAN+rVV10, with PET-MAD proposing the steps. Every other method is a single point on that structure. A barrier is the distance from the Fermi level to the film's band edge, extrapolated to its outermost cations along the straight line of the electrostatic potential at its middle's atoms, whose slope is the field. In a polar (001) fluorite that line is fitted with a tail from each face, which falls to 31% a plane, so its field is the one that the middle would have without the faces' distortions. r²SCAN+rVV10's edges are those of a crystal that repeats the film's middle, on a Γ-centred mesh and without spin–orbit coupling. Each other method's edges are those, moved by its difference from r²SCAN+rVV10 in the bulk. r²SCAN+rVV10, PBEsol, LDA and RPBE, whose gaps are too small, are each self-consistent in the whole stack. The values with HSE06's edges keep r²SCAN+rVV10's potential and Fermi level in the stack. The polarisation is the Berry phase of the crystal that repeats the middle, and the displacement field adds the electrons' response to the film's field, by PBEsol's optical permittivity. A layer's offset is null where it lacks a fifth or more of the bulk's anions. A contact is a pair within 1.2 times the sum of its covalent radii, and isn't a bond where anions lie between two metals.", "known_errors": "These ideal interfaces miss our marks against measured ones, which are rough, oxidised and full of defects. Our 52 barriers with HSE06's edges are a mean of 0.6 eV (28%) off, counting three that we couldn't calculate as wholly wrong, and their changes between electrodes 0.47 eV (94%), with 71% of signs right. In GaN the Fermi level always came out too near the valence band, by up to 1.2 eV. In our own tests, HSE06 in the whole stack differed from its edges alone by a mean of 0.15 eV, and by up to 0.7 (25%). An electrode twice as thick moved two stacks' barriers by up to 0.07 eV (3%), and Quantum ESPRESSO matched VASP's PBEsol barriers to a mean of 0.01 eV (under 1%). The barriers' changes on switching also miss our mark. Eight are a mean of 0.7 eV (130%) from measured ones, which is worse than guessing no change. SrRuO₃'s screening length on BaTiO₃ is 2.1 and 3.4 times two measured ones. An electrode twice as thick moved two stacks' changes by 0.05 eV (14 and 10%). Faces of nearly the same energy can have very different barriers, and the search can miss a lower one. Between HfO₂, Hf₀.₅Zr₀.₅O₂ and ZrO₂ on one electrode, beyond the usual shift between those films, 30% of the barriers differed by over 0.25 eV (14% of their mean), and the worst by 2.5 eV, which can reverse the change on switching. So such a difference may come from the face that was found, and not from the film or electrode.", "numerical_checks": "The relaxation took 5 DFT points, and left a largest force of 0.036 eV/Å. A single point with spin ended with no moment over 0.05 µB. A finer k-mesh moves PBEsol's barriers by up to 0.035 eV (1.3% of its gap), and the voltage across the film from 0.086 to 0.038 V (by 56%).", "the_film's_bulk": {"lattice": "stress-free", "atoms_in_its_cell": 12, "that_cell's_r²SCAN+rVV10_edges_A": [5.636, 5.657, 4.96], "angles_deg": [90.0, 90.0, 119.9], "gaps_eV": {"r²SCAN+rVV10": 3.28, "PBEsol": 2.8, "LDA": 2.75, "RPBE": 2.94, "TASK": 3.93, "HSE06": 4.2}, "the_polar_phase's_r²SCAN+rVV10_polarisation_across_the_film_uC_per_cm2": 106.3, "its_PBEsol_optical_permittivity": 5.7}, "the_electrodes": {"crystal": "fluorite-type NiSi₂", "face": "Si-ended NiSi₂(111)", "r²SCAN+rVV10_bulk_a_b_c_A": [5.373, 5.373, 5.373], "principal_strains_to_fit_the_film_percent": [-2.4, -2.9], "atomic_planes": 9, "atoms_in_its_first_plane": {"Si": 7}}, "on_switching": {"about": "The downward state is the upward one inverted. Each polarity has its own lowest interfaces, so these include any change in their bonding or registry, which a real electrode may not follow. The effective screening length is ε₀ times the barrier's change over the displacement field's, and is negative where that bonding outweighs the imperfect screening.", "either_electrode": {"electron_barrier_with_the_polarisation_pointing_away_less_towards_it_eV": {"r²SCAN+rVV10": -0.13, "PBEsol": -0.09, "LDA": -0.07, "RPBE": -0.1, "the_methods_agree_in_sign": "yes", "PBEsol_on_a_finer_k-mesh": -0.04}, "r²SCAN+rVV10_effective_screening_length_A": -0.005}}, "polarised_upwards": {"outcome": "It stays polar, with 100% of the bulk's polarisation across its middle.", "between_the_outermost_cation_planes_A": 17.4, "barriers_at_the_bottom_and_top_eV": {"HSE06's edges on r²SCAN+rVV10's line-up": {"for_electrons": [1.56, 1.69], "for_holes": [2.65, 2.52]}, "r²SCAN+rVV10": {"for_electrons": [1.22, 1.35], "for_holes": [2.08, 1.95]}, "PBEsol": {"for_electrons": [0.94, 1.03], "for_holes": [1.87, 1.78]}, "LDA": {"for_electrons": [0.88, 0.96], "for_holes": [1.88, 1.8]}, "RPBE": {"for_electrons": [1.06, 1.16], "for_holes": [1.89, 1.79]}, "PBEsol_on_a_finer_k-mesh": {"for_electrons": [0.98, 1.01], "for_holes": [1.83, 1.79]}}, "upward_field_in_the_film_MV_per_cm": {"r²SCAN+rVV10": 0.7, "PBEsol": 0.5, "LDA": 0.4, "RPBE": 0.6}, "r²SCAN+rVV10_in_the_middle": {"upward_polarisation_of_its_structure_at_no_field_uC_per_cm2": 106.8, "upward_displacement_field_uC_per_cm2": 107.1, "strain_across_the_film_percent": 0.2}, "r²SCAN+rVV10_cation_planes_from_the_bottom": {"height_A": [0.0, 2.48, 4.97, 7.46, 9.94, 12.42, 14.89, 17.4], "cations'_offset_above_their_layer's_anions_A": [0.48, 0.52, 0.51, 0.51, 0.51, 0.5, 0.5, 0.55], "that_offset_in_the_bulk_A": [0.5, 0.5, 0.5, 0.5, 0.5, 0.5, 0.5, 0.5], "states_at_the_Fermi_level_per_eV_and_cation": [0.0048, 0.00068, 7.6e-05, 1.9e-05, 5.9e-05, 0.00029, 0.003, 0.021], "cations'_mean_Bader_charge_e": [2.22, 2.23, 2.23, 2.23, 2.23, 2.23, 2.23, 2.16]}, "r²SCAN+rVV10_interfaces": {"bottom": {"outermost_cations_to_the_electrode's_first_plane_A": 2.37, "that_plane's_buckling_A": 0.12, "outermost_non-metals'_heights_beyond_those_cations_A": {"N": [-0.13, -0.04, 0.57, 0.57, 0.62, 0.64, 0.65, 0.7, 0.72]}, "contacts_from_the_film_to_the_electrode": [{"pair": "N–Si", "per_nm2": 8.4, "shortest_and_mean_A": [1.79, 1.83]}, {"pair": "Al–Si", "per_nm2": 1.2, "shortest_and_mean_A": [2.72, 2.72]}, {"pair": "Sc–Si", "per_nm2": 6.0, "shortest_and_mean_A": [2.75, 2.95]}, {"pair": "Sc–Ni", "per_nm2": 1.2, "shortest_and_mean_A": [3.22, 3.22]}], "Bader_charge_of_the_electrode's_nearer_half_e_per_nm2": 4.7, "outermost_non-metals'_mean_Bader_charges_e": {"N": -2.21}, "search": "PET-MAD relaxed 192 structures, and DFT tried 4. In J/m² over the chosen one they had 0.00, 0.07, 0.18, 0.06 in r²SCAN+rVV10, roughly, and 0.00, 0.05, 0.07, 0.07 on PET-MAD."}, "top": {"outermost_cations_to_the_electrode's_first_plane_A": 2.4, "that_plane's_buckling_A": 0.17, "outermost_non-metals'_heights_beyond_those_cations_A": {"N": [-0.57, -0.57, -0.57, -0.55, -0.55, -0.54, -0.54, -0.52, -0.5]}, "contacts_from_the_film_to_the_electrode": [{"pair": "Al–Si", "per_nm2": 7.2, "shortest_and_mean_A": [2.62, 2.65]}, {"pair": "Sc–Si", "per_nm2": 8.4, "shortest_and_mean_A": [2.73, 3.03]}, {"pair": "Sc–Ni", "per_nm2": 1.2, "shortest_and_mean_A": [2.94, 2.94]}], "Bader_charge_of_the_electrode's_nearer_half_e_per_nm2": -3.98, "outermost_non-metals'_mean_Bader_charges_e": {"N": -2.22}, "search": "PET-MAD relaxed 192 structures, and DFT tried 4. In J/m² over the chosen one they had 0.00, 0.10, 0.01, 0.04 in r²SCAN+rVV10, roughly, and 0.00, 0.00, 0.01, 0.02 on PET-MAD."}}, "r²SCAN+rVV10_structure": {"formula": "Al48N72Sc24Si42Ni21", "cell_A": [[0.0, 9.81, 0.0], [-8.455, 4.905, 0.0], [-3.016, 2.727, 30.206]], "only_these_atoms_are_printed": "those from 0.7 Å inside the outermost cations' planes to 3.7 Å outside", "atoms_x_y_z_A": "Ni -4.39 7.76 -3.42; Ni -5.37 11.21 -3.41; Ni -1.81 10.41 -3.40; Ni -7.97 8.60 -3.38; Ni -0.74 6.87 -3.35; Ni -2.95 4.25 -3.31; Ni -6.73 4.89 -3.10; Si -1.38 2.66 -2.43; Si -3.80 9.78 -2.42; Si -6.43 7.30 -2.39; Si -4.76 3.35 -2.36; Si -2.97 6.40 -2.35; Si -7.32 10.83 -2.32; Si -0.48 8.81 -2.31; N -1.26 2.17 -0.72; N -4.19 3.01 -0.70; N -6.87 11.46 -0.65; N -6.62 7.78 -0.64; N -3.58 6.59 -0.62; N -0.89 8.34 -0.57; N -3.65 9.77 -0.57; Sc -5.76 9.72 -0.13; Sc -2.80 4.68 -0.12; Al -2.97 11.49 -0.08; Al -2.71 8.18 -0.01; Al -8.44 8.25 0.00; Sc -8.40 5.25 0.02; N -0.81 4.99 0.04; Al -5.46 6.45 0.09; Al -0.10 6.69 0.11; Al -5.85 12.94 0.12; N -6.44 4.88 0.13; N -2.76 1.80 16.83; N -2.70 8.03 16.83; N -5.78 9.78 16.83; N -5.66 12.93 16.86; N -5.48 6.60 16.86; N -8.44 11.59 16.86; N -8.32 8.09 16.87; N -2.92 4.82 16.89; N -0.13 0.10 16.90; Sc -3.74 9.81 17.18; Al -6.50 8.12 17.35; Al -3.83 3.25 17.36; Al -6.64 11.38 17.36; Al -0.95 1.75 17.38; Al -3.64 6.49 17.38; Al -0.91 8.24 17.38; Sc -0.91 4.90 17.61; Sc -6.57 4.91 17.64; Si -7.28 10.50 19.75; Si -2.49 6.29 19.75; Si -1.28 2.70 19.79; Si -6.18 7.00 19.81; Si -4.77 3.43 19.82; Si -0.06 8.98 19.82; Si -3.70 9.78 19.91; Ni -0.86 4.85 20.55; Ni -4.52 5.57 20.58; Ni -6.83 12.59 20.63; Ni -2.06 8.36 20.66; Ni -5.76 9.05 20.66; Ni -8.12 6.18 20.67; Ni -3.25 2.06 20.79"}}, "run_times": ["r²SCAN+rVV10 relaxation of the film's bulk crystal in VASP (12 atoms): 1,844 s on 32 vCPUs (AMD EPYC).", "r²SCAN+rVV10, PBEsol, LDA, RPBE, TASK band edges of the film's bulk crystal in VASP (12 atoms): 82 s on 32 vCPUs (Intel Xeon).", "HSE06 band edges of the film's bulk crystal in VASP (12 atoms): 927 s on 32 vCPUs (AMD EPYC).", "r²SCAN+rVV10 Berry phases and PBEsol optical permittivity of the film's bulk crystal in VASP (12 atoms): 672 s on 32 vCPUs (AMD EPYC).", "r²SCAN+rVV10 relaxation of an electrode's bulk crystal in VASP (12 atoms): 1,356 s on 16 vCPUs (AMD EPYC).", "search for an interface's structure with the learned potential PET-MAD, 2 runs (135 atoms): 591 to 924 s each on 32 vCPUs (AMD EPYC, Intel Xeon).", "first relaxation of a capacitor with the learned potential PET-MAD, 8 runs (171 to 207 atoms): 16 to 23 s each on 8 vCPUs (AMD EPYC).", "r²SCAN+rVV10 relaxation of a capacitor in VASP, with steps from PET-MAD, 8 runs (171 to 207 atoms): 1,699 to 4,389 s each on 32 vCPUs (AMD EPYC, Intel Xeon).", "r²SCAN+rVV10 single point of a capacitor in VASP, with Bader charges by critic2 (207 atoms): 1,533 s on 32 vCPUs (AMD EPYC).", "PBEsol, LDA, RPBE single points of a capacitor in VASP (207 atoms): 1,051 s on 32 vCPUs (Intel Xeon).", "PBEsol single point of a capacitor in VASP (207 atoms): 1,832 s on 32 vCPUs (AMD EPYC).", "r²SCAN+rVV10 single point of a capacitor with spin in VASP (207 atoms): 2,634 s on 32 vCPUs (AMD EPYC).", "single points of a capacitor in VASP, with no result: 1,649 s on 32 vCPUs (Intel Xeon).", "r²SCAN+rVV10 band edges and Berry phase of a crystal that repeats the film's middle in VASP (12 atoms): 92 s on 32 vCPUs (AMD EPYC)."]}